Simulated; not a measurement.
{"formula": "Mg4Te3S", "space_group": "Pmm2", "property": "large polarons", "method": {"name": "r²SCAN+rVV10, by Fröhlich's model and Feynman's solution of it, from the band masses, the Born charges and the vibrations at Γ, with the response to a field in r²SCAN", "program": "dft", "known_error": "In our tests on six simple semiconductors and halides, the electrons' coupling lay within 20% of the value that follows from measurements in five (listed by Devreese, arXiv:cond-mat/0004497) and was half of it in CuCl (whose measured phonon we took from memory), and holes, edges of d or f bands and compounds of Pb, Bi or Po weren't tested."}, "notes": ["Spin–orbit coupling is left out. Where an edge is made of the levels of Te, other than s levels, it can change that carrier's mass severalfold, and the other values change with the mass.", "Masses are in electron masses, at the polar phonons' energy from each band edge, and α is the Fröhlich coupling. The model leaves out short-range forces, which can trap a carrier whatever its α.", "Here k is in the reciprocal vectors of the cell that is given.", "The remaining notes are on the crystal's structure and ground state.", "The gap in r²SCAN+rVV10 is typically 20 to 30% too narrow, by our tests."], "caution": "The crystal's structure or ground state is in some doubt; see the notes after the results.", "structure": {"cell": {"a": 4.413, "b": 8.891, "c": 6.171}, "sites": [["Mg", "1a", 0, 0, 0], ["Mg", "1b", 0, 0.5, 0.0623], ["Mg", "2h", 0.5, 0.2737, 0.4969], ["Te", "1c", 0.5, 0, 0.2703], ["Te", "2g", 0, 0.2645, 0.7666], ["S", "1d", 0.5, 0.5, 0.2635]], "relaxed_in": "r²SCAN+rVV10", "starting_structure": "a calculated one from the Materials Project"}, "values": {"electron_frohlich_coupling": 0.693, "electron_polaron_binding_meV": 28, "electron_polaron_mass_m_e": 0.31, "hole_frohlich_coupling": 1.21, "hole_polaron_binding_meV": 49, "hole_polaron_mass_m_e": 0.87, "mean_longitudinal_polar_phonon_meV": 40}, "ground_state": {"method": "r²SCAN+rVV10", "program": "dft", "energy_above_hull_meV_per_atom": 44, "magnetic_order": "none"}, "notes_on_the_results": {"notes": ["ε∞ is 4.78 and ε₀ is 7.22, and 1/ε∞ − 1/ε₀, as a mean over directions, is 0.0705. The longitudinal polar modes that screen most lie between 32 and 44 meV.", "Electrons, at Γ: the conductivity mass is 0.28, and α uses ⟨√m⟩² = 0.28. Summed over the polar modes, α is 0.69, and with a mean phonon of 40 meV the length √(ħ/2mω) is 18.6 Å. The polaron is bound by 27.7 meV, and its mass is 0.31.", "Holes, at the zone-boundary point k = (0, 0.5, 0): the conductivity mass is 0.64, and α uses ⟨√m⟩² = 0.86. Summed over the polar modes, α is 1.21, and with a mean phonon of 40 meV the length √(ħ/2mω) is 10.6 Å. The polaron is bound by 48.9 meV, and its mass is 0.87. With the band's anisotropy, the coupling is taken to add to the polaron's mass as α = 1.64 would in a round band. By direction and band, the masses run from about 0.28 to 2.9 or more, so one mass stands for them only roughly.", "The remaining notes are on the crystal's structure and ground state.", "Another structure of this formula, one from Alexandria in space group Pmn2_1, lies 15 meV per atom below the crystal."]}, "run_times": {"this_property": ["r²SCAN+rVV10 finite-difference Γ-point phonons with their ground state (8 atoms, 72 k-points): 5 s on one H100 GPU.", "r²SCAN DFPT permittivity and Born charges with their ground state (8 atoms, 72 k-points, further k-points of its own for the field's response): 2.3 min on 4 vCPUs (Intel Xeon Platinum 8488C).", "r²SCAN+rVV10 single point with band energies, 2 runs (8 atoms, 36 k-points, bands at 56 k-points): 13 to 19 s each on 4 vCPUs (AMD EPYC).", "Together these used 11 vCPU-minutes and 5 s of an H100."]}}